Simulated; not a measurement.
{"formula": "NbCrSi", "space_group": "P-62m", "property": "phonon spectrum", "method": {"name": "harmonic phonons by finite displacements in r²SCAN", "program": "The DFT code for the forces and phonopy 4.13 for the interpolation, with our own scripts for the force constants and sums", "known_error": "In our tests on crystals that r²SCAN makes magnetic metals, the highest optical frequency at Γ, without any longitudinal shift, was typically 4% from the measured one and at worst 19% (12 crystals), but it gave a stable ferromagnet (hcp Co) a large imaginary mode in two programs."}, "notes": ["The force constants are from frozen waves at 6 distinct wavevectors, on a superlattice that is at least 12 Å across.", "The electrons are smeared by 0.15 eV, which weakens any anomaly that comes from the Fermi surface.", "The sums over the modes are given whether or not the crystal survives to each temperature, and leave out anharmonicity, thermal expansion, the electrons' part and the spins' part.", "The k-points can move a metal's low modes far: in our tests a denser mesh raised one by half in one metal, and made a large imaginary one real in another.", "An instability that the Fermi surface causes between the calculated wavevectors could be missed, as could a weak one to a uniform strain.", "The Debye temperature is that of a Debye spectrum with the same mean frequency, and can lie far from the usual one, which rests on the sound waves.", "The dispersion's lines are in the reciprocal axes of the conventional cell, and run from Γ up to the wave that doubles the primitive cell. A point with * is interpolated, which is least sure for the lowest branches, and can make a real mode imaginary.", "The remaining notes are on the crystal's structure and ground state.", "r²SCAN puts the magnetic metals Cr, Fe and Co too low in energy beside many of their compounds, so one that has been made can seem unstable, most of all where that element is among its competing phases.", "r²SCAN can give a metal moments that are too large, or that the real one lacks, and can choose the wrong order."], "caution": "The crystal's structure or ground state is in some doubt; see the notes after the results.", "structure": {"cell": {"a": 6.467, "c": 3.647}, "sites": [["Nb", "3f", 0.4158, 0, 0], ["Cr", "3g", 0.7553, 0, 0.5], ["Si", "1a", 0, 0, 0], ["Si", "2d", "1/3", "2/3", 0.5]], "relaxed_in": "r²SCAN", "starting_structure": "a calculated one from the Materials Project"}, "values": {"has_imaginary_modes": false, "highest_frequency_cm-1": 478, "optical_frequencies_at_gamma_cm-1": [123, 173, 173, 176, 176, 186, 209, 216, 216, 217, 217, 223, 223, 234, 305, 337, 346, 346, 364, 395, 395, 413, 413, 472], "frequencies_at_zone_boundary_cm-1": {"L": [96, 121, 148, 159, 166, 167, 175, 183, 185, 194, 198, 209, 209, 218, 233, 242, 264, 279, 373, 376, 380, 381, 385, 392, 396, 396, 475], "M": [112, 112, 113, 122, 147, 154, 158, 164, 174, 198, 205, 208, 209, 216, 233, 239, 256, 277, 350, 352, 358, 361, 389, 395, 396, 405, 474], "A": [136, 136, 154, 154, 155, 171, 171, 178, 184, 196, 196, 199, 199, 223, 243, 255, 255, 259, 374, 374, 374, 381, 390, 390, 399, 399, 478]}, "dispersion_cm-1": {"(ζ, 0, 0)": {"ζ = 0": [0, 0, 0, 124, 173, 173, 176, 176, 186, 209, 216, 216, 217, 217, 223, 223, 233, 305, 337, 346, 346, 364, 395, 395, 413, 413, 472], "ζ = 1/4*": [61, 66, 94, 129, 155, 161, 166, 175, 184, 199, 211, 213, 213, 217, 227, 230, 248, 291, 342, 348, 354, 362, 390, 394, 407, 409, 473], "ζ = 1/2": [112, 112, 113, 122, 147, 154, 158, 164, 174, 198, 205, 208, 209, 216, 233, 239, 256, 277, 350, 352, 358, 361, 389, 395, 396, 405, 474]}, "(ζ, ζ, 0)": {"ζ = 0": [0, 0, 0, 124, 173, 173, 176, 176, 186, 209, 216, 216, 217, 217, 223, 223, 233, 305, 337, 346, 346, 364, 395, 395, 413, 413, 472], "ζ = 1/3*": [119, 120, 120, 121, 136, 136, 167, 175, 183, 183, 206, 206, 207, 221, 221, 253, 253, 276, 354, 354, 357, 357, 389, 393, 399, 399, 474], "ζ = 1/2": [112, 112, 113, 122, 147, 154, 158, 164, 174, 198, 205, 208, 209, 216, 233, 239, 256, 277, 350, 352, 358, 361, 389, 395, 396, 405, 474]}, "(0, 0, ζ)": {"ζ = 0": [0, 0, 0, 124, 173, 173, 176, 176, 186, 209, 216, 216, 217, 217, 223, 223, 233, 305, 337, 346, 346, 364, 395, 395, 413, 413, 472], "ζ = 1/4": [97, 97, 129, 159, 159, 174, 174, 179, 181, 188, 188, 189, 216, 216, 226, 248, 248, 289, 363, 363, 363, 371, 388, 388, 406, 406, 476], "ζ = 1/2": [136, 136, 154, 154, 155, 171, 171, 178, 184, 196, 196, 199, 199, 223, 243, 255, 255, 259, 374, 374, 374, 381, 390, 390, 399, 399, 478]}}, "density_of_states": {"bin_width_cm-1": 25, "percent_of_modes": [0, 0, 1, 2, 5, 7, 11, 14, 14, 4, 6, 2, 0, 1, 10, 15, 4, 0, 1, 2]}, "mean_frequency_cm-1": 255, "mean_frequency_by_element_cm-1": {"Nb": 179, "Cr": 234, "Si": 351}, "debye_temperature_of_the_mean_frequency_K": 489, "widest_gap_cm-1": 59, "branch_groups": [{"branches": 18, "range_cm-1": [0, 305], "kinetic_energy_percent": {"Nb": 48, "Cr": 43}}, {"branches": 8, "range_cm-1": [337, 413], "kinetic_energy_percent": {"Si": 82, "Cr": 13}}, {"branches": 1, "range_cm-1": [472, 478], "kinetic_energy_percent": {"Si": 82, "Cr": 18}}], "zero_point_energy_meV_per_atom": 47.4, "vibrational_free_energy_meV_per_atom": {"50 K": 47, "100 K": 46, "200 K": 35, "298 K": 14, "600 K": -88, "1000 K": -282}, "vibrational_entropy_J_per_K_mol_atoms": {"50 K": 1.0, "100 K": 5.4, "200 K": 15.7, "298 K": 23.8, "600 K": 40.0, "1000 K": 52.4}, "isochoric_heat_capacity_J_per_K_mol_atoms": {"50 K": 3.0, "100 K": 10.5, "200 K": 18.7, "298 K": 21.7, "600 K": 24.1, "1000 K": 24.6}, "isochoric_specific_heat_at_298_K_J_per_g_K": 0.377, "mean_on_site_force_constant_N_per_m": {"Nb": 193, "Cr": 188, "Si": 218}, "rms_displacement_along_one_axis_at_298_K_Å": {"Nb": 0.058, "Cr": 0.065, "Si": 0.065}, "rms_displacement_along_one_axis_at_0_K_Å": {"Nb": 0.033, "Cr": 0.04, "Si": 0.045}, "rms_displacement_by_axis_at_298_K_Å": {"Nb": {"c": 0.059, "perpendicular to c": 0.058}, "Cr": {"c": 0.075, "perpendicular to c": 0.059}, "Si": {"c": 0.06, "perpendicular to c": 0.067}}}, "ground_state": {"method": "r²SCAN", "program": "dft", "energy_above_hull_meV_per_atom": 29, "magnetic_order": "ferromagnetic"}, "notes_on_the_results": {"notes": ["The zone's boundary is listed only where a wave doubles the cell. The softest mode there has 49% of its kinetic energy on Cr, 27% on Nb and 24% on Si. Si moves furthest.", "The forces are those of its calculated ferromagnetic order at 0 K.", "The remaining notes are on the crystal's structure and ground state.", "The crystal lies 29 meV per atom above another structure of this formula, one from our own calculations in space group Pnma."]}, "run_times": {"this_property": ["r²SCAN single point (9 atoms, 1,024 k-points, spin-polarised): 1.7 min on 4 vCPUs (Intel Xeon).", "r²SCAN single point, 39 runs (spin-polarised): from 43 s (9 atoms, 1,024 k-points) to 17 min (36 atoms, 256 k-points) on 16 vCPUs, summing to 3.0 h.", "phonopy, phonon spectrum and thermal properties from given force constants (9 atoms): 2 s on 4 vCPUs (AMD EPYC).", "phonopy, phonon density of states from given force constants (9 atoms): 2 s on 4 vCPUs (AMD EPYC).", "phonopy, phonon dispersion from given force constants (9 atoms): 2 s on 4 vCPUs (AMD EPYC).", "Together these used 48 vCPU-hours."]}}